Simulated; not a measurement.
{"formula": "Ba3BAsS7", "space_group": "Pnma", "property": "relaxed structure and formation energy", "method": {"name": "r²SCAN+rVV10", "program": "dft"}, "notes": ["A learned potential took the relaxation's first steps, and DFT finished it. No distortion of lower symmetry was looked for, except any that an order of spins or orbitals brings, so the crystal may be unstable against one.", "The hull is built from a list of measured and predicted phases of these elements, in the same method. Most of those were relaxed by a learned potential and then loosely by DFT, which in a few left the potential's cell as it was.", "A label such as Ba1 counts that element's sites, in the structure's order.", "Our list of phases has no other structure of this formula, so none was compared.", "The gap in r²SCAN+rVV10 is typically 20 to 30% too narrow, by our tests."], "values": {"formation_energy_eV_per_atom": -1.492, "energy_above_hull_meV_per_atom": 2, "cohesive_energy_eV_per_atom": 4.62, "band_gap_eV": 1.76, "gap_is_direct": true, "least_direct_gap_eV": 1.76, "density_g_per_cm3": 3.84, "volume_Å3_per_atom": 26.03, "magnetic_order": "none", "dimensions_of_bonding": 3, "is_polar": false, "nearest_neighbours_Å": {"B–S": 1.82, "As–S": 2.15, "Ba–S": 3.08}, "neighbours": {"Ba1 and Ba2": "9 S at 3.08 to 3.57 Å", "Ba3": "10 S at 3.09 to 3.50 Å", "B": "3 S (2 at 1.82 and 1 at 1.83 Å)", "As": "4 S (2 at 2.15, 1 at 2.16 and 1 at 2.17 Å) [AsS₄ tetrahedron, angles 103 to 116°]", "S1, S3 and S4": "1 As at 2.15 to 2.17 Å and 4 Ba at 3.08 to 3.50 Å", "S2 and S5": "1 B at 1.82 to 1.83 Å and 4 Ba at 3.09 to 3.57 Å"}, "shortest_distances_of_other_pairs_Å": {"Ba–B": 3.47, "Ba–As": 3.61}, "lowest_mixture_of_other_formulas": [{"formula": "Ba3As2S8", "space_group": "P2_1/c", "share_of_atoms": 0.542, "formation_energy_eV_per_atom": -1.333, "structure_is_by_analogy": true}, {"formula": "Ba7B4S13", "space_group": "C2/c", "share_of_atoms": 0.4, "formation_energy_eV_per_atom": -1.761, "structure_is_from": "the Materials Project"}, {"formula": "BaB2S4", "space_group": "Cc", "share_of_atoms": 0.058, "formation_energy_eV_per_atom": -1.165, "structure_is_from": "the Materials Project"}], "energy_above_that_mixture_meV_per_atom": 2}, "structure": {"cell": {"a": 8.868, "b": 6.652, "c": 21.18}, "sites": [["Ba", "4c", 0.009, 0.25, 0.103], ["Ba", "4c", 0.4085, 0.25, 0.7757], ["Ba", "4c", 0.4882, 0.25, 0.0761], ["B", "4c", 0.2629, 0.25, 0.2279], ["As", "4c", 0.2352, 0.25, 0.9425], ["S", "4c", 0.0807, 0.25, 0.8638], ["S", "4c", 0.2094, 0.25, 0.3113], ["S", "4c", 0.4734, 0.25, 0.9186], ["S", "8d", 0.2103, 0.5136, 0.0007], ["S", "8d", 0.2178, 0.5178, 0.6834]], "relaxed_in": "r²SCAN+rVV10", "before_relaxation": {"source": "a guess, made by putting other elements into another crystal's structure, and relaxing or resizing it with learned potentials", "space_group": "Pnma", "cell": {"a": 8.981, "b": 6.713, "c": 21.391}, "sites": [["Ba", "4c", 0.004, 0.25, 0.1024], ["Ba", "4c", 0.4085, 0.25, 0.7764], ["Ba", "4c", 0.4825, 0.25, 0.0775], ["B", "4c", 0.261, 0.25, 0.2291], ["As", "4c", 0.2338, 0.25, 0.9432], ["S", "4c", 0.0829, 0.25, 0.8644], ["S", "4c", 0.2058, 0.25, 0.3114], ["S", "4c", 0.4695, 0.25, 0.9193], ["S", "8d", 0.2091, 0.5114, 0.0011], ["S", "8d", 0.2179, 0.5198, 0.6854]]}}, "notes_on_the_results": {"notes": ["Through its 9 S, Ba1 shares faces with 2 Ba, edges with 6 Ba, 1 B and 3 As, and corners with 8 Ba and 1 B. Through its 9 S, Ba2 shares faces with 4 Ba, edges with 4 Ba, 2 B and 1 As, and corners with 7 Ba, 2 B and 1 As. Through its 10 S, Ba3 shares faces with 6 Ba and 1 As, edges with 1 B and 2 As, and corners with 9 Ba and 1 B. Through its 3 S, B shares edges with 4 Ba, and corners with 4 Ba. Through its 4 S, As shares a face with 1 Ba, edges with 6 Ba, and a corner with 1 Ba.", "The formation energy is relative to bcc Ba, α-rhombohedral B, grey As and orthorhombic S₈.", "The relaxed crystal is itself among the listed phases, one built by analogy with a form of Ba₃BPS₇.", "No moments survive from a start with parallel spins.", "The band gap is direct, at a point near k = (0.25, 0, 0). Here k is in the reciprocal axes of the conventional cell."], "on_the_method": {"known_error": "On compounds with a large volume per atom in our tests, it missed measured formation enthalpies by 0.06 eV per atom and volumes by 1.7% on average. Its competing phases and elements may have used any of our builds. Put on one zero, their energies agreed within 0.13 meV per atom in nine of ten, but about one magnetic run in fifty ended in another state."}}, "run_times": {"relaxation_and_ground_state": ["The learned potential PET-MAD, first guess at the structure, which DFT may not use (48 atoms): 13 s on 4 vCPUs (Intel Xeon).", "r²SCAN+rVV10 single point, 2 runs (48 atoms): 15 s (8 k-points, spin-polarised) and 24 s (40 k-points) on 16 vCPUs (AMD EPYC).", "r²SCAN+rVV10 relaxation (48 atoms, 8 k-points, 7 steps): 23 s on 16 vCPUs (AMD EPYC).", "r²SCAN+rVV10 single point with band energies, 2 runs (48 atoms, 8 k-points): 21 s (bands at 19 k-points) and 28 s (bands at 34 k-points) on 16 vCPUs (AMD EPYC).", "Together these used 30 vCPU-minutes."]}}